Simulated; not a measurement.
{"formula": "Y3PtIn3Si2", "space_group": "P-62m", "property": "plasma frequency and Fermi velocity", "method": {"name": "r²SCAN", "program": "The DFT code and BoltzTraP2 26.3.1", "known_error": "In our tests on 28 metals, its plasma frequencies missed the measured ones by 13% in the median and were mostly too high, most of all in the magnets Fe and FeSn, at 1.7 and 2.6 times the measured."}, "notes": ["BoltzTraP2 interpolated the bands from 96 irreducible k-points. The sums over the Fermi surface are at 300 K, without spin–orbit coupling. The plasma frequency is Drude's, unscreened. All electrons are taken to have one mean free path λ, which isn't calculated. Correlations that make electrons heavier are left out."], "structure": {"cell": {"a": 7.233, "c": 4.307}, "sites": [["Y", "3f", 0.41, 0, 0], ["Pt", "1a", 0, 0, 0], ["In", "3g", 0.7516, 0, 0.5], ["Si", "2d", "1/3", "2/3", 0.5]], "relaxed_in": "r²SCAN", "starting_structure": "a calculated one from the Alexandria database"}, "values": {"plasma_frequency_eV": 3.28, "rms_fermi_velocity_1e5_m_per_s": 4.32, "resistivity_times_mean_free_path_1e-16_ohm_m2": 21.7, "lowest_plasma_frequency_eV": 2.97, "highest_plasma_frequency_eV": 3.42, "resistivity_times_mean_free_path_along_best_axis_1e-16_ohm_m2": 20.2, "resistivity_times_mean_free_path_along_worst_axis_1e-16_ohm_m2": 25.1}, "ground_state": {"method": "r²SCAN", "program": "dft", "energy_above_hull_meV_per_atom": 80, "magnetic_order": "none"}, "notes_on_the_results": {"notes": ["The plasma frequency is 3.42 eV in the ab plane and 2.97 along c, with a root mean square of 3.28. On their own k-mesh, these sums have 0.48 states per eV and atom at the Fermi level.", "The resistivity times λ is 20.2 × 10⁻¹⁶ Ω m² in the ab plane and 25.1 along c, with a harmonic mean of 21.7."]}, "run_times": {"this_property": ["r²SCAN single point with band energies, 2 runs (9 atoms, 324 k-points): 40 s (bands at 48 k-points) and 51 s (bands at 96 k-points) on 4 vCPUs (Intel Xeon).", "r²SCAN single point with band energies (9 atoms, 324 k-points, bands at 320 k-points): 15 s on 16 vCPUs (AMD EPYC).", "BoltzTraP2, band interpolation and Boltzmann transport, 2 runs (9 atoms, 5 bands): 4 s (48 irreducible k-points) and 4 s (96 irreducible k-points) on 4 vCPUs (Intel Xeon).", "Together these used 11 vCPU-minutes."]}}